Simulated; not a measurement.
{"formula": "Sb", "space_group": "R-3m", "property": "the bulk modulus, at the volume where the RPA's energy is least", "method": {"name": "the RPA on the bulk modulus, starting from the crystal as relaxed in r²SCAN+rVV10", "program": "our DFT code", "by_quantity": ["bulk modulus: RPA; Reuss's bound; only a stand-in for this quantity"], "in_general": "Exact exchange plus correlation in the random-phase approximation (RPA), on r²SCAN's orbitals, at five volumes, without vibrations. The ground state's own method gives the curve's shape. Against measurements listed by Goldzak et al. (2022) and Levämäki et al. (2014), it missed on average by 2% for seven simple insulators, 4% for ten nonmagnetic transition metals and 7% for five soft metals. r²SCAN missed by 3, 8 and 6%. VASP gives the exchange and correlation energies, or our DFT code for a soft metal, and in a check the other repeats them. Our own scripts choose the cells, combine and extrapolate the runs, and fit the curve.", "caveats": ["The error is judged from the energies' scatter and their changes with the settings, and from the error of the volume, on which a modulus depends steeply. It leaves out the RPA's own error."]}, "notes": ["The error is judged from the energies' scatter and their changes with the settings, and from the error of the volume, on which a modulus depends steeply. It leaves out the RPA's own error. The calculations went as far as 216 k-points."], "structure": {"cell": {"a": 4.328, "c": 11.342}, "sites": [["Sb", "6c", 0, 0, 0.2333]], "relaxed_in": "r²SCAN+rVV10", "starting_structure": "a measured one from the Crystallography Open Database"}, "values": {"bulk_modulus_by_the_RPA_in_GPa": "37 (Reuss's bound; only a stand-in for this quantity)"}, "notes_on_the_results": {"notes": ["Our DFT code calculated the energy by the RPA, with exact exchange, on r²SCAN's orbitals, at 25.10, 26.39, 27.74, 29.17 and 30.66 Å³ per atom. The cell's shape changes as it does under a slight pressure in r²SCAN+rVV10. At each volume, r²SCAN+rVV10 relaxed the atoms.", "Bulk modulus by the RPA: 37 ± 6 GPa, at zero pressure and without vibrations. That is at 30.30 Å³ per atom, where its energy is least.", "From the same cells r²SCAN+rVV10 gives 36 GPa, at its own 30.66 Å³ per atom, and 39 at the RPA's volume. The two methods' own moduli differ by no more than the error, so this doesn't settle which is the larger.", "Both methods' values here are for a cell whose shape is free, which is Reuss's bound. This crystal yields unevenly, so in r²SCAN+rVV10 Hill's mean, which a ground state's stiffness gives, is about 12% higher. That difference comes from the definition, and not from the method.", "At those volumes the RPA's energy lies 158, 82, 30, 5 and 0 meV per atom above the lowest of them, and r²SCAN+rVV10's figures are 182, 99, 41, 9 and 0.", "r²SCAN+rVV10's curve is scaled and tilted to fit the RPA's energies, which scatter about it by 0.7 meV per atom. The symmetry is kept, so nothing here tests whether the crystal is stable."], "on_the_method": {"uncertainty_of_the_calculation": {"bulk modulus": "5.5 GPa"}}}, "run_times": {"this_calculation": ["Our DFT code, r²SCAN+rVV10 relaxation in a fixed cell, 10 runs (2 atoms, 15×15×15 k-mesh): from 7 s (1 step) to 34 s (5 steps) on 16 vCPUs, summing to 2.6 min.", "Our DFT code, RPA@r²SCAN total energy at reduced cutoffs with its ground state (2 atoms, 5×5×5 k-mesh, 114 empty bands, 200 eV response cutoff): 24 min on 16 vCPUs (Intel Xeon).", "Our DFT code, RPA@r²SCAN total energy at reduced cutoffs with its ground state, 9 runs (2 atoms, 200 eV response cutoff): from 5.0 min (5×5×5 k-mesh, 120 empty bands) to 30 min (6×6×6 k-mesh, 132 empty bands) on 32 vCPUs, summing to 2.5 h.", "Our DFT code, r²SCAN single point, 5 runs (2 atoms, 800 eV cutoff): from 9 s (16×16×16 k-mesh) to 18 s (17×17×17 k-mesh) on 4 vCPUs (AMD EPYC), summing to 62 s.", "Our DFT code, RPA@r²SCAN total energy with its ground state, 5 runs (2 atoms, 5×5×5 k-mesh, 400 eV response cutoff): from 13 min (375 empty bands) to 28 min (322 empty bands) on 32 vCPUs, summing to 94 min.", "Together these used 139 vCPU-hours."]}}